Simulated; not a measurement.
{"formula": "Pt2As", "space_group": "C2/m", "property": "plasma frequency and Fermi velocity", "method": {"name": "r²SCAN", "program": "The DFT code and BoltzTraP2 26.3.1", "known_error": "In our tests on 28 metals, its plasma frequencies missed the measured ones by 13% in the median and were mostly too high, most of all in the magnets Fe and FeSn, at 1.7 and 2.6 times the measured."}, "notes": ["BoltzTraP2 interpolated the bands from 1514 irreducible k-points. The sums over the Fermi surface are at 300 K, without spin–orbit coupling. The plasma frequency is Drude's, unscreened. All electrons are taken to have one mean free path λ, which isn't calculated. Correlations that make electrons heavier are left out."], "values": {"plasma_frequency_eV": 5.29, "rms_fermi_velocity_1e5_m_per_s": 7.74, "resistivity_times_mean_free_path_1e-16_ohm_m2": 14.9, "lowest_plasma_frequency_eV": 3.49, "highest_plasma_frequency_eV": 6.64, "resistivity_times_mean_free_path_along_best_axis_1e-16_ohm_m2": 10.4, "resistivity_times_mean_free_path_along_worst_axis_1e-16_ohm_m2": 26.5}, "structure": {"cell": {"a": 9.632, "b": 3.864, "c": 6.851, "beta": 125.87}, "sites": [["Pt", "4i", 0.0926, 0, 0.2645], ["Pt", "4i", 0.2093, 0, 0.7343], ["As", "4i", 0.4122, 0, 0.1721]], "relaxed_in": "r²SCAN", "starting_structure": "a calculated one from the Alexandria database"}, "ground_state": {"method": "r²SCAN", "program": "dft", "energy_above_hull_meV_per_atom": 78, "magnetic_order": "none"}, "notes_on_the_results": {"notes": ["The plasma frequency is 6.64 eV along b, 5.26 along a and 3.49 normal to the ab plane, with a root mean square of 5.29. On their own k-mesh, these sums have 0.31 states per eV and atom at the Fermi level.", "The resistivity times λ is 10.4 × 10⁻¹⁶ Ω m² along b, 14.6 at 2° from a and 26.5 at 2° from the normal to the ab plane, with a harmonic mean of 14.9.", "The remaining notes are on the crystal's structure and ground state.", "Another structure of this formula, one from Alexandria in space group P6_3/mmc, lies 49 meV per atom below the crystal."]}, "run_times": {"this_property": ["r²SCAN single point with band energies (6 atoms, 400 k-points, bands at 202 k-points): 34 s on 4 vCPUs (Intel Xeon).", "r²SCAN single point with band energies, 4 runs (6 atoms, 400 k-points): from 12 s (bands at 320 k-points) to 29 s (bands at 1,514 k-points) on 16 vCPUs (Intel Xeon), summing to 67 s.", "BoltzTraP2, band interpolation and Boltzmann transport, 3 runs (6 atoms, 5 bands): from 16 s (202 irreducible k-points) to 25 s (1,514 irreducible k-points) on 4 vCPUs (AMD EPYC), summing to 60 s.", "Together these used 24 vCPU-minutes."]}}